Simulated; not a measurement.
{"formula": "ZrFeAl4", "space_group": "Pmma", "property": "magnetic ordering temperature, exchange couplings and magnons", "method": {"name": "r²SCAN linear response, with a classical Monte Carlo", "program": "The DFT code and UppASD 6.0.2"}, "notes": ["The spins are turned slightly, with all the electrons free to relax, and the energy is mapped on E = −Σ J e·e over pairs of unit vectors, so a positive J favours parallel spins.", "The Curie–Weiss temperature is much rougher than an ordering temperature, and can have the wrong sign where couplings compete.", "A coupling's neighbours are the number of such pairs that an atom of its first site has, on average.", "The remaining notes are on the crystal's structure and ground state.", "r²SCAN puts the magnetic metals Cr, Fe and Co too low in energy beside many of their compounds, so one that has been made can seem unstable, most of all where that element is among its competing phases.", "r²SCAN can give a metal moments that are too large, or that the real one lacks, and can choose the wrong order."], "caution": "Some of these results are doubtful; see the notes after them.", "values": {"neel_temperature_K": 281, "mean_field_temperature_K": 347, "curie_weiss_temperature_K": -342, "model_keeps_the_order": true, "magnon_bandwidth_meV": 369, "fastest_magnon_speed_km_per_s": 160, "slowest_magnon_speed_km_per_s": 120, "mean_spins_with_what_they_induce_μB": {"Fe": 0.66}, "chief_couplings": [{"pair": "Fe–Fe", "distance_Å": 3.94, "neighbours": 2, "spins": "opposed", "J_meV": -2.7}, {"pair": "Fe–Fe", "distance_Å": 4.6, "neighbours": 2, "spins": "parallel", "J_meV": 7.4}, {"pair": "Fe–Fe", "distance_Å": 5.3, "neighbours": 2, "spins": "parallel", "J_meV": -6.3}, {"pair": "Fe–Fe", "distance_Å": 6.06, "neighbours": 4, "spins": "opposed", "J_meV": -10.5}, {"pair": "Fe–Fe", "distance_Å": 6.61, "neighbours": 4, "spins": "opposed", "J_meV": -4.6}, {"pair": "Fe–Fe", "distance_Å": 8.41, "neighbours": 4, "spins": "opposed", "J_meV": -4.1}]}, "structure": {"cell": {"a": 7.437, "b": 3.938, "c": 6.49}, "sites": [["Zr", "2e", 0.25, 0, 0.3841], ["Fe", "2e", 0.25, 0, 0.7913], ["Al", "2a", 0, 0, 0], ["Al", "2f", 0.25, 0.5, 0.0436], ["Al", "4j", 0.0656, 0.5, 0.6864]], "relaxed_in": "r²SCAN", "starting_structure": "a calculated one from the Alexandria database"}, "ground_state": {"method": "r²SCAN", "program": "dft", "energy_above_hull_meV_per_atom": 131, "magnetic_order": "antiferromagnetic"}, "notes_on_the_results": {"notes": ["The state that began with all its spins parallel has lost its moments, and lies 16 meV per spin above this order in r²SCAN, which is far less than parallel spins do in the model. So its spins don't follow the model, and none of these values can be relied on.", "In this calculation it is a metal.", "All of one atom's couplings add up to: Fe +89.7 meV. In such a sum each counts as positive where it favours this order. The model fades them out between 12 and 24 Å, and each sum is of the faded ones, though the chief couplings are given whole. In the model, parallel spins lie 89 meV per spin above this order, with the structure held.", "In the model this order is stable against every small turn, so no spiral, canting or other order lies lower.", "Moments this small change their size as they turn, which the model leaves out, so the temperatures may be wrong by a factor of two or more.", "The magnons are from linear spin-wave theory without anisotropy. The higher magnons would be broadened by the electrons' spin flips. The model holds these small moments at a fixed size, so its magnons may be far off.", "The response is on a k-mesh of 250 points, with a smearing of 0.1 eV.", "A metal's distant couplings converge slowly. In our test on 142 metals of up to 16 atoms, by the force theorem, a k-mesh 1.5 times as fine, with the couplings faded out by 36 Å, changed the mean-field temperature by a median 1%. It changed those stiffnesses and magnon speeds that we would give as values by a median 3%, and one in ten by over 14%, and it reversed the order's stability against small turns in 9 of the metals."]}, "run_times": {"this_property": ["r²SCAN single point (24 atoms, 48 k-points, spin-polarised, light settings): 6 s on 16 vCPUs (AMD EPYC).", "r²SCAN single point with exchange couplings (24 atoms, 250 k-points, spin-polarised): 8.3 min on 16 vCPUs (Intel Xeon).", "UppASD, classical Heisenberg Monte Carlo temperature scan with the model's ground state and spin waves (4 spins and 1,208 couplings per cell, supercells of some thousands of spins): 5.3 min on 2 vCPUs (AMD EPYC).", "Together these used 2.4 vCPU-hours."]}}